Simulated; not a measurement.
{"series": "addition to dangling bonds, as the site changes (reaction: SiCl₂(g) → SiCl₂*; crystal: Ge; face: (001)-2×1; cover of the other sites: none)", "what_changes": "the site", "about": "These values are gathered from the members' own records, and the series may have further members that aren't given here. A pair of members is compared in the methods that have both. The methods disagree on it if two put it in opposite orders, each by more than any stated margin, and it's otherwise too close to tell if one is within that margin. Signs are counted likewise. A percentage is null where the mean size is within the margin. Agreement between methods doesn't show that they're right.", "quantities": [{"quantity": "the reaction energy, in eV", "methods_and_checks": ["Plane-wave PAW DFT on slabs in the DFT code, with no zero-point terms. A learned potential proposed the structures, r²SCAN+rVV10 converged them, and any other method is a single point on those. This sort of step missed our check against measurements. Against the measured activation energy of acetylene's sticking on Si(001), with zero-point terms added and the lowest of our mechanisms, r²SCAN+rVV10 was 0.50 eV too low (311% of its size). On the same structures the error was 0.48 eV (302%) in HSE06-D3(BJ), 0.41 eV (255%) in rev-vdW-DF2, 0.01 eV (6%) in RPBE. An apparent activation energy of sticking is only a rough measure of the saddle's energy from the gas. RPBE has no dispersion term, so can put a state that dispersion binds, as it does a large adsorbed molecule, far too high. The methods' agreement is therefore also counted without it."], "members": [{"member": "at neighbouring atoms of two dimers in one row (bare Ge and bare Ge)", "r²SCAN+rVV10": -2.25, "HSE06-D3(BJ)": -2.29, "rev-vdW-DF2": -1.83, "RPBE": -1.27}, {"member": "at the two atoms of one dimer (bare Ge and bare Ge)", "r²SCAN+rVV10": -2.24, "HSE06-D3(BJ)": -2.24, "rev-vdW-DF2": -1.69, "RPBE": -1.17}], "agreement": {"margin": 0.03, "all methods but RPBE": {"on_each_member's_sign": {"agree": 2, "disagree": 0}, "on_each_pair's_order": {"agree": 0, "disagree": 0, "too_close_to_tell": 1}}, "all methods": {"on_each_member's_sign": {"agree": 2, "disagree": 0}, "on_each_pair's_order": {"agree": 0, "disagree": 0, "too_close_to_tell": 1}}, "HSE06-D3(BJ) against r²SCAN+rVV10": {"on_each_member's_sign": {"agree": 2, "disagree": 0}, "on_each_pair's_order": {"agree": 0, "disagree": 0, "too_close_to_tell": 1}, "mean_difference": -0.02, "mean_absolute_difference_as_percent_of_the_mean_size": 0.9, "mean_absolute_difference_in_changes_between_members_as_percent_of_their_mean_size": null}, "rev-vdW-DF2 against r²SCAN+rVV10": {"on_each_member's_sign": {"agree": 2, "disagree": 0}, "on_each_pair's_order": {"agree": 0, "disagree": 0, "too_close_to_tell": 1}, "mean_difference": 0.485, "mean_absolute_difference_as_percent_of_the_mean_size": 21.6, "mean_absolute_difference_in_changes_between_members_as_percent_of_their_mean_size": null}, "RPBE against r²SCAN+rVV10": {"on_each_member's_sign": {"agree": 2, "disagree": 0}, "on_each_pair's_order": {"agree": 0, "disagree": 0, "too_close_to_tell": 1}, "mean_difference": 1.03, "mean_absolute_difference_as_percent_of_the_mean_size": 45.7, "mean_absolute_difference_in_changes_between_members_as_percent_of_their_mean_size": null}}}]}